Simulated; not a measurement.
{"formula": "Sr2ZnAs2", "space_group": "Ibam", "property": "large polarons", "method": {"name": "r²SCAN+rVV10, by Fröhlich's model and Feynman's solution of it, from the band masses, the Born charges and the vibrations at Γ, with the response to a field in r²SCAN", "program": "dft", "known_error": "In our tests on six simple semiconductors and halides, the electrons' coupling lay within 20% of the value that follows from measurements in five (listed by Devreese, arXiv:cond-mat/0004497) and was half of it in CuCl (whose measured phonon we took from memory), and holes, edges of d or f bands and compounds of Pb, Bi or Po weren't tested."}, "notes": ["Spin–orbit coupling is left out. Where an edge is made of the levels of As, other than s levels, it can change that carrier's mass severalfold, and the other values change with the mass.", "Masses are in electron masses, at the polar phonons' energy from each band edge, and α is the Fröhlich coupling. The model leaves out short-range forces, which can trap a carrier whatever its α.", "Here k is in the reciprocal vectors of the cell that is given."], "caution": "Some of these results are doubtful; see the notes after them.", "structure": {"cell": {"a": 6.569, "b": 12.768, "c": 6.334}, "sites": [["Sr", "8j", 0.1949, 0.3605, 0], ["Zn", "4a", 0, 0, 0.25], ["As", "8j", 0.2118, 0.1131, 0]], "relaxed_in": "r²SCAN+rVV10", "starting_structure": "a guess, made by putting other elements into another crystal's structure, and relaxing or resizing it with learned potentials"}, "values": {"electron_frohlich_coupling": 1.13, "electron_polaron_binding_meV": 28, "electron_polaron_mass_m_e": 0.75, "hole_frohlich_coupling": 1.04, "hole_polaron_binding_meV": 25, "hole_polaron_mass_m_e": 0.62, "mean_longitudinal_polar_phonon_meV": 24}, "ground_state": {"method": "r²SCAN+rVV10", "program": "dft", "energy_above_hull_meV_per_atom": 0, "magnetic_order": "none"}, "notes_on_the_results": {"notes": ["ε∞ is 8.68 and ε₀ is 17.7, and 1/ε∞ − 1/ε₀, as a mean over directions, is 0.0584. The longitudinal polar modes that screen most lie between 17 and 27 meV.", "Electrons, at the zone-boundary point k = (0, 1, 0): the conductivity mass is 0.60, and α uses ⟨√m⟩² = 0.65. Summed over the polar modes, α is 1.13, and with a mean phonon of 24 meV the length √(ħ/2mω) is 15.6 Å. The polaron is bound by 27.6 meV, and its mass is 0.75. With the band's anisotropy, the coupling adds to the polaron's mass, to first order, as α = 1.25 would in a round band. By direction and band, the masses run from about 0.33 to 1.3 or more, so one mass stands for them only roughly.", "Holes, at Γ: the conductivity mass is 0.48, and α uses ⟨√m⟩² = 0.54, over 2 bands. Summed over the polar modes, α is 1.04, and with a mean phonon of 24 meV the length √(ħ/2mω) is 17.1 Å. The polaron is bound by 25.3 meV, and its mass is 0.62. With the band's anisotropy, the coupling adds to the polaron's mass, to first order, as α = 1.39 would in a round band. By direction and band, the masses run from about 0.12 to 1.3 or more, so one mass stands for them only roughly.", "Each band within 0.12 eV of an edge is calculated out to 0.4 Å⁻¹ from it, and interpolated smoothly between the calculated directions. The conductivity mass is from the carriers' mean squared speed in those bands, by Boltzmann's weights. Their kT is set to two fifths of the phonons' energy, so that a parabolic band's current would be carried at that energy.", "For the coupling and the range of masses, a band is taken as a parabola in each direction, which understates α and the polaron's mass where it flattens further out. Where it doesn't reach the phonons' energy, the parabola is fitted where it comes nearest to that, and is rough. In the coupling, a split-off band counts by its Boltzmann factor at 300 K, or is left out if it's over 0.04 eV away and flat in some direction. A polaron's mass is the conductivity mass times the factor that Feynman's whole solution gives for the ellipsoid that best fits its band.", "With so narrow a calculated gap, ε∞ and a light band's mass can be far off, and the polarons' values with them.", "The remaining notes are on the crystal's structure and ground state.", "At its size, the gap in r²SCAN+rVV10 is typically 20 to 40% too narrow, by our tests, and can be under half the real one."]}, "run_times": {"this_property": ["r²SCAN+rVV10 finite-difference Γ-point phonons with their ground state (10 atoms, 96 k-points): 93 s on 16 vCPUs (Intel Xeon).", "r²SCAN DFPT permittivity and Born charges with their ground state (10 atoms, 96 k-points, further k-points of its own for the field's response): 49 s on 16 vCPUs (AMD EPYC).", "r²SCAN+rVV10 single point with band energies, 2 runs (10 atoms, 96 k-points, bands at 56 k-points): 12 to 17 s each on 16 vCPUs (Intel Xeon).", "Together these used 46 vCPU-minutes."]}}